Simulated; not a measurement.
{"formula": "Cu2GeSiTe4", "space_group": "Fmm2", "property": "orbital make-up of the electronic states", "method": {"name": "r²SCAN+rVV10, with Löwdin's projections of the states", "program": "our DFT code", "known_error": "In our tests on 61 crystals, our DFT code and VASP agreed within 0.05 eV on a centre and 1 point on a share nine times in ten, but another choice of orbitals often changes a share by 10 to 60% of itself, and typically moves a centre by 0.1 eV, or by 0.3 for an early metal's d and 0.7 for a metal's p."}, "notes": ["Our DFT code projects the states on free atoms' orbitals, made orthogonal by Löwdin's method, and our own script averages over energy, so counts and shares are approximate.", "A shell's centre is the mean energy of the middle 80% of its filled states, over all its element's atoms, and its marks are the means around their 10% and 90% points. Its count includes its share of the bonds, so a formally empty shell has one too.", "Densities of states are of both spins, and are converged to about 5%, except beside narrow peaks and in dips. Those at the Fermi level are averaged over about 0.1 eV, so beside a steep edge they take in its tail.", "The rest of the states lies in shells that aren't named, such as most elements' outer s, or in no orbital, as between the atoms. Most metals' empty p shells aren't projected on, so their neighbours' counts and shares take in part of that weight.", "These states are calculated without spin–orbit coupling, which would split Te 5p.", "The remaining notes are on the crystal's structure and ground state.", "r²SCAN+rVV10 puts Cu's and Ag's filled d levels too high, so such a compound's gap is typically 0.6 to 1.1 eV too narrow, and can close."], "structure": {"cell": {"a": 8.264, "b": 9.548, "c": 10.984}, "sites": [["Cu", "8b", 0.25, 0.25, 0], ["Ge", "4a", 0, 0, 0.2294], ["Si", "4a", 0, 0, 0.7512], ["Te", "8c", 0, 0.2252, 0.6347], ["Te", "8d", 0.2429, 0, 0.8972]], "relaxed_in": "r²SCAN+rVV10", "starting_structure": "a calculated one from the Alexandria database"}, "values": {"filled_shells": {"Cu 3d": {"electrons_per_atom": 9.8, "centre_eV": -2.55, "lower_mark_eV": -3.7, "upper_mark_eV": -1.5}, "Ge 4s": {"electrons_per_atom": 1.8, "centre_eV": -7.91, "lower_mark_eV": -11.8, "upper_mark_eV": -1.6}, "Ge 4p": {"electrons_per_atom": 2.2, "centre_eV": null, "lower_mark_eV": null, "upper_mark_eV": -1.2}, "Si 3p": {"electrons_per_atom": 2.5, "centre_eV": null, "lower_mark_eV": null, "upper_mark_eV": -1.8}, "Te 5s": {"electrons_per_atom": 1.8, "centre_eV": -12.02, "lower_mark_eV": -13.3, "upper_mark_eV": -6.6}, "Te 5p": {"electrons_per_atom": 4.4, "centre_eV": -3.63, "lower_mark_eV": -6.5, "upper_mark_eV": -1.0}}, "states_at_the_fermi_level_per_eV_per_atom": 0.03, "mean_states_per_eV_per_atom_in_ranges_from_the_fermi_level": {"−1.5 to 0 eV": 0.49, "−0.3 to 0 eV": 0.13, "0 to 0.3 eV": 0.018, "0 to 1.5 eV": 0.24}, "shares_at_the_fermi_level_percent": {"Te 5p": 56, "Cu 3d": 12, "Ge 4p": 11, "Ge 4s": 10, "Te 5s": 3, "Si 3p": 3, "the rest": 6}, "states_at_the_fermi_level_per_eV_per_atom_of_its_element": {"Cu 3d": 0.014, "Ge 4s": 0.024, "Ge 4p": 0.026, "Si 3p": 0.007, "Te 5s": 0.002, "Te 5p": 0.033}}, "ground_state": {"method": "r²SCAN+rVV10", "program": "our DFT code", "energy_above_hull_meV_per_atom": 107, "magnetic_order": "none"}, "notes_on_the_results": {"notes": ["Part of Ge 4p lies far down, among the s bands, which pull its lower mark down to −10.4 eV, and can pull its centre too, which comes out at −4.10 eV, so neither is given as a value.", "Part of Si 3p lies far down, among the s bands, which pull its lower mark down to −12.2 eV, and can pull its centre too, which comes out at −5.55 eV, so neither is given as a value.", "Energies are from the Fermi level, and states are counted down to −12 eV, or −17 for Ge 4s, Ge 4p, Si 3p, Te 5s and Te 5p. A shell may have gaps between its marks, so its centre is a mean and needn't be a level. Weight in a distant band can pull a mark far out, and the centre too.", "Within 1.5 eV of the Fermi level the density of states, per eV and atom and averaged over about 0.1 eV, is highest (0.98) at the lower end of that range. Within 1.5 eV of the Fermi level it is lowest (0.014) at +0.10 eV."]}, "run_times": {"this_property": ["Our DFT code, r²SCAN+rVV10 single point with density of states (8 atoms, 7×7×7 k-mesh, 12×12×12 k-mesh for the density of states): 34 s on 16 vCPUs (AMD EPYC)."]}}